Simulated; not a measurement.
{"formula": "ScNbIr2Sb2", "space_group": "Pmn2_1", "property": "relaxed structure and formation energy", "method": {"name": "r²SCAN", "program": "our DFT code", "known_error": "On compounds other than oxides and halides in our tests, it missed measured formation enthalpies by 0.06 eV per atom and volumes by 1.6% on average. Its competing phases and elements may have used one too. Put on one zero, their energies agreed within 0.13 meV per atom in nine of ten, but about one magnetic run in fifty ended in another state."}, "notes": ["A learned potential took the relaxation's first steps, and DFT finished it. No distortion of lower symmetry was looked for, except any that an order of spins or orbitals brings, so the crystal may be unstable against one.", "The values with spin–orbit coupling rest on a further run, with no atom moved. All the others leave it out. In our tests on six compounds, our DFT code and VASP differed by 0.01 eV per atom on average in the coupling's effect on the formation energy.", "The hull is built from a list of measured and predicted phases of these elements, in the same method. Most of those were relaxed by a learned potential and then loosely by DFT, which in a few left the potential's cell as it was.", "In our tests the cohesive energies of 22 transition metals missed by 0.4 eV per atom on average, and a compound carries its elements' errors in proportion.", "A label such as Ir1 counts that element's sites, in the structure's order.", "Our list of phases has no other structure of this formula, so none was compared."], "caution": "Some of these results are doubtful; see the notes after them.", "structure": {"cell": {"a": 4.424, "b": 8.835, "c": 6.245}, "sites": [["Sc", "2a", 0, 0.1246, 0], ["Nb", "2a", 0, 0.6238, 0.0133], ["Ir", "2a", 0, 0.3851, 0.2717], ["Ir", "2a", 0, 0.8622, 0.2421], ["Sb", "2a", 0, 0.1197, 0.4971], ["Sb", "2a", 0, 0.6308, 0.5179]], "relaxed_in": "r²SCAN", "before_relaxation": {"source": "a calculated one from the Open Quantum Materials Database", "space_group": "Pmn2_1", "cell": {"a": 4.445, "b": 8.867, "c": 6.275}, "sites": [["Sc", "2a", 0, 0.1248, 0], ["Nb", "2a", 0, 0.6238, 0.0106], ["Ir", "2a", 0, 0.3843, 0.2693], ["Ir", "2a", 0, 0.8638, 0.2425], ["Sb", "2a", 0, 0.1194, 0.4968], ["Sb", "2a", 0, 0.6309, 0.5163]]}}, "values": {"formation_energy_eV_per_atom": -0.918, "energy_above_hull_meV_per_atom": 0, "cohesive_energy_eV_per_atom": 5.88, "band_gap_eV": 0.62, "gap_is_direct": false, "least_direct_gap_eV": 1.01, "density_g_per_cm3": 10.42, "volume_Å3_per_atom": 20.34, "magnetic_order": "none", "formation_energy_with_spin_orbit_eV_per_atom": -0.904, "band_gap_with_spin_orbit_eV": 0.54, "least_direct_gap_with_spin_orbit_eV": 0.93, "dimensions_of_bonding": 3, "is_polar": true, "nearest_neighbours_Å": {"Nb–Ir": 2.55, "Ir–Sb": 2.66, "Sc–Ir": 2.74}, "neighbours": {"Sc": "4 Ir (2 at 2.74, 1 at 2.77 and 1 at 2.86 Å) and 6 Sb (4 at 3.09, 1 at 3.11 and 1 at 3.14 Å)", "Nb": "4 Ir (1 at 2.55, 1 at 2.66 and 2 at 2.68 Å) and 6 Sb at 3.09 to 3.17 Å", "Ir1": "3 Nb (1 at 2.66 and 2 at 2.68 Å), 4 Sb (1 at 2.66, 2 at 2.72 and 1 at 2.74 Å) and 1 Sc at 2.86 Å", "Ir2": "1 Nb at 2.55 Å, 4 Sb (1 at 2.67, 2 at 2.69 and 1 at 2.78 Å) and 3 Sc (2 at 2.74 and 1 at 2.77 Å)", "Sb1": "4 Ir (2 at 2.69, 1 at 2.74 and 1 at 2.78 Å), 4 Sc (2 at 3.09, 1 at 3.11 and 1 at 3.14 Å) and 2 Nb at 3.17 Å", "Sb2": "4 Ir (1 at 2.66, 1 at 2.67 and 2 at 2.72 Å), 2 Sc at 3.09 Å and 4 Nb (1 at 3.09, 1 at 3.15 and 2 at 3.16 Å)"}, "lowest_mixture_of_other_formulas": [{"formula": "Nb4Ir5Sb5", "space_group": "I-4", "share_of_atoms": 0.467, "formation_energy_eV_per_atom": -0.618, "structure_is_from": "OQMD"}, {"formula": "ScSb", "space_group": "Fm-3m", "share_of_atoms": 0.2, "formation_energy_eV_per_atom": -1.121, "structure_is_from": "the Materials Project"}, {"formula": "ScIrSb", "space_group": "F-43m", "share_of_atoms": 0.2, "formation_energy_eV_per_atom": -0.973, "structure_is_from": "OQMD"}, {"formula": "NbIr3", "space_group": "P6_3/mmc", "share_of_atoms": 0.133, "formation_energy_eV_per_atom": -0.687, "structure_is_by_analogy": true}], "energy_above_that_mixture_meV_per_atom": -119}, "notes_on_the_results": {"notes": ["With a gap as narrow as this crystal's, r²SCAN can put the wrong valley lowest, as it does in Ge.", "The formation energy is relative to hcp Sc (ferromagnetic in r²SCAN, unlike the real metal; the moments lower it by about 40 meV per atom), bcc Nb, fcc Ir and rhombohedral Sb.", "The NbIr₃ in the mixture lies 9 meV per atom below a measured form, which is in space group Pm-3m (COD 1538111).", "The relaxed crystal is itself among the listed phases, one from OQMD.", "No moments survive from a start with parallel spins.", "The band gap is indirect, from the zone-boundary point k = (0, 0.5, 0) to a point near k = (0.45, 0, 0). The least direct gap lies at Γ. Here k is in the reciprocal axes of the conventional cell.", "Without spin–orbit coupling, a narrow gap in r²SCAN of a compound of Sb, Te, Hg or Tl can be too wide as well as too narrow."]}, "run_times": {"relaxation_and_ground_state": ["The learned potential PET-MAD, first guess at the structure, which DFT may not use (12 atoms): 16 s on 4 vCPUs (AMD EPYC).", "Our DFT code, r²SCAN single point, 4 runs (12 atoms): from 19 s (48 k-points) to 41 s (192 k-points) on 4 vCPUs (AMD EPYC), summing to 2.4 min.", "Our DFT code, r²SCAN relaxation (12 atoms, 80 k-points, 5 steps): 17 s on 16 vCPUs (AMD EPYC).", "Our DFT code, r²SCAN single point with band energies (12 atoms, 96 k-points, bands at 127 k-points): 20 s on 16 vCPUs (AMD EPYC).", "Our DFT code, r²SCAN single point with band energies (12 atoms, 96 k-points, bands at 27 k-points): 44 s on 4 vCPUs (AMD EPYC).", "Our DFT code, r²SCAN+SOC single point with band energies (12 atoms, 48 k-points, bands at 15 k-points): 32 s on 16 vCPUs (AMD EPYC).", "Together these used 32 vCPU-minutes."]}}